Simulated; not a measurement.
{"formula": "Sc3RuB7", "space_group": "Cmcm", "property": "optical response and colour of a metal", "method": {"name": "r²SCAN", "program": "dft", "known_error": "In our tests on 21 metals, its reflectance near 633 nm missed the measured one by 4 percentage points in the median, but by 19 to 28 in copper, TiN and AuAl₂, and in an earlier test by 38 in VN."}, "notes": ["The spectrum is that of independent particles, without local fields or spin–orbit coupling. The free electrons' damping isn't calculated, but taken as 0.1 eV. The transitions between bands are smeared by 0.1 eV, and their lifetimes, which would smooth peaks and dips, are left out.", "A reflectance is a flat surface's at normal incidence, and the colour is that of its mirror reflection in daylight. They and ε are means over polarisations. The film is free-standing and has that mean ε, and the sunlight is AM1.5G. The sphere is far smaller than the wavelength, and a value for a range is a mean over photon energy.", "The lowest plasmon is taken as the first energy at which ε₁ rises through zero with an ε₂ under 2, or under 5 if that zero is sharp. The strongest peak of energy loss can lie far higher. Over 8 eV ε₁ often grazes zero, so the plasmon can be many eV wide, and another zero could have counted. Its energy hasn't been tested against measurement."], "values": {"unscreened_plasma_energy_of_free_electrons_eV": 2.11, "least_unscreened_plasma_energy_over_polarisations_eV": 1.89, "polarisation_of_plasmon_and_onset": "along a", "lowest_plasmon_eV": 20.0, "interband_onset_eV": null, "reflectance_percent": {"450 nm": 44, "550 nm": 43, "633 nm": 44, "650 nm": 44}, "permittivity_at_633_nm": {"ε1": 9.5, "ε2": 15}, "interband_ε2": {"0.5 eV": 18, "0.75 eV": 29, "1 eV": 27, "1.25 eV": 21, "1.5 eV": 19, "2 eV": 15, "3 eV": 14, "5 eV": 8.9}, "colour_CIELAB": {"L*": 72, "a*": 0, "b*": 0, "C*": 1}, "sunlight_absorbed_by_an_opaque_piece_percent": 53, "daylight_through_a_10_nm_film_percent": 28, "width_of_hyperbolic_range_eV": 0.0, "absorption_of_a_small_sphere_in_water_um2_per_um3": {"400 to 700 nm": 12, "700 to 1350 nm": 5.2}, "mean_interband_ε2_from_800_to_2500_nm": 24}, "structure": {"cell": {"a": 3.35, "b": 14.869, "c": 8.981}, "sites": [["Sc", "4c", 0, 0.2466, 0.25], ["Sc", "8f", 0, 0.1067, 0.5573], ["Ru", "4c", 0, 0.0513, 0.25], ["B", "4c", 0, 0.4459, 0.25], ["B", "8f", 0, 0.2719, 0.5334], ["B", "8f", 0, 0.3668, 0.6502], ["B", "8f", 0, 0.483, 0.5938]], "relaxed_in": "r²SCAN", "starting_structure": "a calculated one from the Open Quantum Materials Database"}, "ground_state": {"method": "r²SCAN", "program": "dft", "energy_above_hull_meV_per_atom": 23, "magnetic_order": "none"}, "notes_on_the_results": {"notes": ["The free electrons' plasma energy is 2.11 eV (2.3 along a, 1.9 along b and 2.1 along c). The plasmon is given for light polarised along a, where the crystal conducts best. That polarisation's ε₁ first rises through zero at 0.43 eV, but with an ε₂ of 20 that is too damped to count as a plasmon. The lowest zero that is sharp, or has little loss, is the plasmon at 20.00 eV.", "Up to 8 eV, the mean ε₂ of the transitions between bands has a local peak of 34 at 0.8 eV. For light polarised along a, the ε₂ of the transitions between bands is already over 1 at 0.3 eV, the lowest energy that is looked at, so no onset is given. A clear window, in which it stays under 1 just above the plasmon, is looked for only where the plasmon lies under 5 eV.", "At 633 nm, depending on the polarisation, it reflects 42% along a, 48% along b and 43% along c, a contrast of 5 points by the unrounded values.", "The absorption of a small sphere of it in water has no strong, clear peak between 0.5 and 5 eV, but rises to 45 μm² per μm³ by 5 eV. The sphere's plasmon needs ε₁ near −3.5 and a small ε₂.", "From 5.47 eV to 6.73 eV, ε₁ is negative for one polarisation and positive for another, and that is the widest of several such stretches. But to count as hyperbolic it has to be larger in size than ε₂ in both, and no such range is 0.05 eV wide. Within that stretch it comes nearest at 5.68 eV, where ε is −0.94 + 9.3i along a, 1.6 + 8.0i along b and 1.6 + 8.3i along c."]}, "run_times": {"this_property": ["r²SCAN single point with independent-particle optics (22 atoms, 270 k-points, 188 bands, k·p interpolation between the k-points): 55 s on 16 vCPUs (AMD EPYC)."]}}